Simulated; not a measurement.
{"formula": "YFeIrSi2", "space_group": "I-4m2", "property": "magnetic moments under pressure", "method": {"name": "r²SCAN, from cells of slightly less and more volume with the shape and atoms relaxed, at 0 K", "program": "dft", "known_error": "In our tests of r²SCAN on three strongly magnetic metals, the net moment's fall with pressure was within 12% of the measured one in two of them, but three times too small in YFe₂, and in 29 crystals whose d ln m/d ln V was 1 or more, another meta-GGA found no magnetic order in half, and typically differed by a factor of two in the rest."}, "notes": ["The values leave out spin–orbit coupling.", "The remaining notes are on the crystal's structure and ground state.", "r²SCAN puts the magnetic metals Cr, Fe and Co too low in energy beside many of their compounds, so one that has been made can seem unstable, most of all where that element is among its competing phases.", "r²SCAN can give a metal moments that are too large, or that the real one lacks, and can choose the wrong order."], "values": {"log_moment_slope_with_log_volume": 6.91, "hydrostatic_bulk_modulus_GPa": 142}, "structure": {"cell": {"a": 4.016, "c": 9.793}, "sites": [["Y", "2a", 0, 0, 0], ["Fe", "2c", 0, 0.5, 0.25], ["Ir", "2d", 0, 0.5, 0.75], ["Si", "4e", 0, 0, 0.3736]], "relaxed_in": "r²SCAN", "starting_structure": "a calculated one from the Open Quantum Materials Database"}, "ground_state": {"method": "r²SCAN", "program": "dft", "energy_above_hull_meV_per_atom": 11, "magnetic_order": "antiferromagnetic"}, "notes_on_the_results": {"notes": ["With 2% less and more volume (steps of 0.02 in ln V), and the shape and atoms relaxed, in the same magnetic order, the pressure changes by +3.03 and −2.65 GPa, which is a bulk modulus of 142 GPa. Each 1% of volume changes a by 0.25% and c by 0.49%.", "The integral of the spin density's size, which is 0.39 μB per atom, changes by −14.37% when squeezed and by +13.25% when stretched, so d ln m/d ln V is 6.91."]}, "run_times": {"this_property": ["r²SCAN relaxation in a fixed cell, 9 runs (10 atoms, 576 k-points, spin-polarised): from 38 s to 71 s (both of those: 4 steps) on 16 vCPUs (AMD EPYC), summing to 7.8 min."]}}